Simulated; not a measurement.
{"material": "amorphous Al₆₇Si₁₆Ba₁₂Sr₅ oxide", "nominal_atomic_percent": {"Al": 26.85, "Ba": 4.81, "O": 59.92, "Si": 6.41, "Sr": 2.0}, "how_its_cells_were_made": "The learned potential PET-MAD-S 1.6 cooled 6 melts of about 98 atoms (starting temperature 3100 to 3700 K) at 69 to 81 K/ps, with its pressure corrected to DFT's, to 45% of their starting temperature, and then to 300 K in a few ps. VASP, in r²SCAN+rVV10 without spin, then relaxed each glass's atoms and volume at 0 K. Springs kept the hot anions from pairing. So fast a quench leaves more disorder than a real glass has, and the composition may really crystallise or unmix.", "cell": "Number 5 of 6. One cell's values scatter about the glass's.", "atoms_in_the_cell": {"Al": 26, "Ba": 5, "O": 58, "Si": 6, "Sr": 2}, "structure": {"method": "A learned potential's quench, last relaxed in r²SCAN+rVV10 by our DFT code.", "cubic_cell_side_angstrom": 10.945, "positions_angstrom": {"Al": [[3.87, 3.73, 4.4], [10.36, 9.98, 3.04], [1.72, 0.72, 1.5], [8.38, 0.16, 1.07], [0.37, 8.92, 8.2], [2.72, 6.47, 2.78], [0.01, 0.45, 10.28], [10.01, 8.47, 0.31], [5.21, 1.18, 5.76], [2.38, 3.89, 6.65], [10.39, 2.98, 8.15], [9.53, 3.84, 3.11], [5.4, 3.82, 7.36], [4.59, 0.82, 3.01], [2.49, 3.64, 1.79], [4.36, 2.1, 8.83], [5.18, 8.54, 3.34], [7.95, 3.24, 0.88], [4.99, 8.41, 8.92], [1.18, 2.2, 4.34], [1.32, 6.07, 0.07], [10.64, 6.8, 2.45], [2.69, 10.62, 9.33], [6.81, 3.07, 4.03], [6.2, 9.28, 6.17], [1.3, 1.11, 7.49]], "Ba": [[7.39, 0.15, 8.85], [8.62, 5.96, 9.44], [4.84, 5.48, 10.78], [2.43, 9.52, 5.02], [7.27, 6.27, 4.05]], "O": [[9.72, 5.57, 3.32], [8.17, 1.66, 0.21], [6.29, 8.71, 7.82], [2.05, 3.6, 4.95], [1.86, 2.23, 2.62], [1.01, 10.65, 2.74], [6.29, 7.99, 2.04], [1.64, 10.81, 10.75], [10.15, 8.48, 2.15], [4.15, 9.82, 9.38], [2.21, 5.57, 6.86], [5.54, 4.2, 4.05], [8.16, 3.79, 5.11], [2.86, 1.3, 8.53], [3.78, 7.56, 3.52], [5.17, 1.46, 10.23], [6.01, 8.21, 4.84], [3.56, 0.73, 1.44], [5.68, 1.8, 1.98], [9.71, 4.58, 7.25], [1.34, 7.76, 7.32], [1.24, 4.28, 0.66], [9.85, 9.34, 7.39], [4.12, 3.9, 6.2], [8.33, 7.89, 0.22], [7.86, 9.93, 5.94], [10.23, 9.65, 4.79], [10.49, 2.74, 4.04], [10.33, 3.73, 9.76], [0.38, 1.8, 0.48], [3.84, 7.14, 8.4], [7.01, 10.1, 0.55], [2.67, 6.5, 1.03], [5.87, 7.86, 10.37], [10.94, 8.41, 9.78], [9.73, 3.72, 1.3], [10.79, 1.22, 8.69], [4.93, 10.49, 6.18], [8.8, 2.34, 7.33], [3.76, 3.18, 0.67], [1.22, 1.0, 5.68], [1.11, 2.98, 7.46], [7.22, 4.5, 0.02], [10.72, 6.59, 0.68], [4.08, 1.81, 4.42], [7.01, 4.47, 7.35], [6.65, 1.54, 4.82], [4.44, 3.84, 8.8], [1.13, 6.8, 3.45], [1.67, 5.99, 9.35], [4.61, 10.15, 3.41], [5.47, 1.97, 7.38], [9.73, 10.36, 0.08], [3.18, 4.72, 2.97], [7.87, 3.3, 2.68], [9.05, 7.42, 5.68], [9.01, 0.1, 2.69], [1.5, 10.28, 8.03]], "Si": [[6.85, 8.48, 0.59], [4.62, 1.81, 0.75], [10.89, 3.35, 0.26], [8.36, 3.81, 6.72], [9.22, 8.99, 5.93], [2.33, 6.65, 8.04]], "Sr": [[9.02, 1.0, 5.05], [0.08, 5.99, 5.58]]}}, "density": {"method": "The volume that VASP's r²SCAN+rVV10 gave after the learned potential's quench.", "known_error": "It was 4% from the measured density (root mean square) in 45 oxide glasses and dense films.", "g_per_cm3": 3.37}, "thermal_conductivity": {"method": "Calculated by the harmonic theory of Allen and Feldman, in r²SCAN+rVV10 without spin, by our plane-wave PAW DFT code. That relaxed the cell's atoms again at its volume, to 0.003 eV/Å, and found its force constants by perturbation theory, at 500 eV and Γ. They were interpolated to 4×4×4 wavevectors, with the long-ranged forces of the Born charges. A mode's diffusivity sums its couplings to the others by the heat flux, and we gave that sum's delta function a Gaussian's standard deviation of 1.4 meV, which is four spacings of the lower half of the modes. The modes have Bose–Einstein statistics, and the structure is frozen at every temperature. Anharmonicity, the long free paths of sound waves, any electrons' heat and a film's interfaces are left out.", "known_error": "It usually reads low, and it failed its check on films. For about 55 bulk oxide glasses at room temperature, it gave a median 0.8 of the measured value, and 0.65 to 1.1 for eight in ten. About a quarter of those were measured as diffusivities, which we multiplied by our own heat capacities. For 19 oxide and nitride films the median was 0.8 too, but that range was 0.5 to 1.6, and it predicted the changes between one laboratory's films no better than assuming none. In–Zn and In–Ga–Zn oxides read 0.45 to 0.75, and no oxide of Hf or Zr could be checked. Other temperatures are nearly unchecked, and the cold values can be much lower still, as Si₃N₄'s was at 100 K.", "at_300_k_w_per_m_k": 0.939, "along_x_y_and_z_at_300_k_w_per_m_k": [0.988, 0.784, 1.05], "by_temperature_w_per_m_k": {"100 K": 0.438, "150 K": 0.632, "200 K": 0.77, "250 K": 0.868, "300 K": 0.939, "400 K": 1.03, "500 K": 1.09, "600 K": 1.12}}, "dielectric_response": {"method": "Perturbation theory in r²SCAN+rVV10 by our DFT code, on a shifted 2×2×2 mesh, with the ions' part from the harmonic modes at Γ. One soft mode can dominate that part in a cell.", "known_error": "These weren't themselves checked against measurements. In 356 oxide cells both constants were a median 2% above those of a method in VASP, whose static constant erred by about 25% against measured oxides. That one was 1.6 to 1.8 times too high for five of nine films with much La or Zr, and only 0.4 to 0.6 of the four highest measured constants, those of Nb₂O₅, SrTa₂O₆, LaLuO₃ and a bismuth borate.", "electronic_dielectric_constant": 2.69, "static_dielectric_constant": 8.61, "mean_born_charges_e": {"Al": 2.62, "Ba": 2.64, "O": -1.8, "Si": 3.05, "Sr": 2.45}}, "run_times": ["r²SCAN+rVV10 relaxation, perturbation theory with a field and Allen–Feldman sums in our DFT code (97 atoms): 386 s on 16 vCPUs (AMD EPYC)."]}